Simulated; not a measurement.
{"series": "Water molecules in amorphous InGaZnO₄ of low density (4.75 g/cm³)", "what_changes": "the site", "about": "These values are gathered from the members' own records, and the series may have further members that aren't given here. A pair of members is compared in the methods that have both. The methods disagree on it if two put it in opposite orders, each by more than any stated margin, and it's otherwise too close to tell if one is within that margin. Signs are counted likewise. A percentage is null where the mean size is within the margin. Agreement between methods doesn't show that they're right.", "quantities": [{"quantity": "the formation energy at charge 0, as two hydroxyls, in eV", "methods_and_checks": ["Plane-wave PAW DFT in our DFT code, in periodic amorphous cells of about 72 metal atoms that a learned potential quenched and r²SCAN relaxed. r²SCAN found the structures, and the hybrids are single points there. DD-PBE0 has 1/ε∞ of exact exchange, and HISS is a double range-separated hybrid. Each site is an O that was chosen beside its cell's widest void. \"HSE06, relaxed\" is no single point, but has each structure converged again in HSE06. At each charge DFT relaxed starting structures about the site. Where a first round of those gave a form of the wanted sort, with an even number of electrons, a learned potential proposed more. The lowest form of that sort was taken, which needn't be the lowest in the cell. Where hops were searched, it then settled, step by step, into any lower minimum that it reaches with its charge kept, either over less than 0.2 eV or, if that minimum is no hop away, by a way no higher than its lowest hop. The film wasn't annealed about it. Only the neutral molecule was searched, whole or split into two hydroxyls. For those, each H in turn was also tried on every O within 6 Å of the chosen one, so they needn't be neighbours. The first starts lay within about 3.5 Å of the chosen O, and were followed wherever they relaxed to. No dispersion correction was added, which would lower a molecule's energy in the film. Its turning and rattling are treated as harmonic vibrations, which is crude in a wide void. A formation energy counts from the free molecule at rest. A site that has no such form, as one that traps nothing, has no value. At 30 sites of ten such defects in three compositions, r²SCAN's search was repeated with up to twice the starts and other random shakes. Of their 55 forms, 51 kept their energy within 0.05 eV. The other four differed by 0.3 to 0.5 eV (20 to 35% of r²SCAN's mean gap), two each way, so a search can miss a lower form. In cells four times as large, relaxed again in r²SCAN at the lower cutoff and with no new search, 55 formation energies moved by 0.13 eV, and 39 levels by 0.12 (root mean squares; both about 9% of that gap). Those of charged added O, of two holes and of two trapped electrons moved by up to 0.5. At the same structures, 16 r²SCAN levels differed in VASP by 0.04 eV, and 47 formation energies by 0.08 (root mean squares; 3 and 6% of that gap). No energy or level of this defect in an amorphous film was compared with a measurement, so those and their trends with composition are unchecked. In crystals, the enthalpies of making Zn(OH)₂, GaOOH and In(OH)₃ from their metals' oxides and water vapour were compared with measured ones, at 298 K and with r²SCAN's harmonic modes. HSE06's were 20% off (0.14 eV for each H₂O; a root mean square), within our bar of 0.2 eV, DD-PBE0's 19%, HISS's 18% and r²SCAN's 6%. HSE06's changes between metals were off by 97% of the measured changes (0.2 eV), which misses our bar of 50%, mostly as it binds GaOOH's water too weakly. The other hybrids' were about as far off, and r²SCAN's by 25%."], "members": [{"member": "cell 1, site 89", "r²SCAN": -1.13, "HSE06": -0.89, "DD-PBE0": -0.89, "HISS": -0.9, "HSE06, relaxed": -0.9}, {"member": "cell 2, site 118", "r²SCAN": -1.63, "HSE06": -1.44, "DD-PBE0": -1.44, "HISS": -1.46, "HSE06, relaxed": -1.43}, {"member": "cell 3, site 98", "r²SCAN": -1.61, "HSE06": -1.64, "DD-PBE0": -1.71, "HISS": -1.85, "HSE06, relaxed": -1.65}, {"member": "cell 4, site 77", "r²SCAN": -2.38, "HSE06": -2.33, "DD-PBE0": -2.43, "HISS": -2.56, "HSE06, relaxed": -2.34}, {"member": "cell 5, site 95", "r²SCAN": -1.68, "HSE06": -1.45, "DD-PBE0": -1.49, "HISS": -1.54, "HSE06, relaxed": -1.48}, {"member": "cell 6, site 136", "r²SCAN": -1.55, "HSE06": -1.39, "DD-PBE0": -1.42, "HISS": -1.48, "HSE06, relaxed": -1.39}, {"member": "cell 7, site 146", "r²SCAN": -1.48, "HSE06": -1.27, "DD-PBE0": -1.23, "HISS": -1.23, "HSE06, relaxed": -1.27}, {"member": "cell 8, site 75", "r²SCAN": -1.48, "HSE06": -1.3, "DD-PBE0": -1.35, "HISS": -1.43, "HSE06, relaxed": -1.3}], "agreement": {"margin": 0.05, "all methods": {"on_each_member's_sign": {"agree": 8, "disagree": 0}, "on_each_pair's_order": {"agree": 21, "disagree": 1, "too_close_to_tell": 6}}, "HSE06 against r²SCAN": {"on_each_member's_sign": {"agree": 8, "disagree": 0}, "on_each_pair's_order": {"agree": 23, "disagree": 1, "too_close_to_tell": 4}, "mean_difference": 0.154, "mean_absolute_difference_as_percent_of_the_mean_size": 10.0, "mean_absolute_difference_in_changes_between_members_as_percent_of_their_mean_size": 28.8}, "DD-PBE0 against r²SCAN": {"on_each_member's_sign": {"agree": 8, "disagree": 0}, "on_each_pair's_order": {"agree": 23, "disagree": 1, "too_close_to_tell": 4}, "mean_difference": 0.122, "mean_absolute_difference_as_percent_of_the_mean_size": 9.9, "mean_absolute_difference_in_changes_between_members_as_percent_of_their_mean_size": 40.4}, "HISS against r²SCAN": {"on_each_member's_sign": {"agree": 8, "disagree": 0}, "on_each_pair's_order": {"agree": 21, "disagree": 1, "too_close_to_tell": 6}, "mean_difference": 0.0612, "mean_absolute_difference_as_percent_of_the_mean_size": 10.3, "mean_absolute_difference_in_changes_between_members_as_percent_of_their_mean_size": 57.6}, "HSE06, relaxed against r²SCAN": {"on_each_member's_sign": {"agree": 8, "disagree": 0}, "on_each_pair's_order": {"agree": 23, "disagree": 1, "too_close_to_tell": 4}, "mean_difference": 0.148, "mean_absolute_difference_as_percent_of_the_mean_size": 9.7, "mean_absolute_difference_in_changes_between_members_as_percent_of_their_mean_size": 28.1}}}, {"quantity": "the formation energy at charge 0, as a whole molecule, in eV", "methods_and_checks": ["Plane-wave PAW DFT in our DFT code, in periodic amorphous cells of about 72 metal atoms that a learned potential quenched and r²SCAN relaxed. r²SCAN found the structures, and the hybrids are single points there. DD-PBE0 has 1/ε∞ of exact exchange, and HISS is a double range-separated hybrid. Each site is an O that was chosen beside its cell's widest void. \"HSE06, relaxed\" is no single point, but has each structure converged again in HSE06. At each charge DFT relaxed starting structures about the site. Where a first round of those gave a form of the wanted sort, with an even number of electrons, a learned potential proposed more. The lowest form of that sort was taken, which needn't be the lowest in the cell. Where hops were searched, it then settled, step by step, into any lower minimum that it reaches with its charge kept, either over less than 0.2 eV or, if that minimum is no hop away, by a way no higher than its lowest hop. The film wasn't annealed about it. Only the neutral molecule was searched, whole or split into two hydroxyls. For those, each H in turn was also tried on every O within 6 Å of the chosen one, so they needn't be neighbours. The first starts lay within about 3.5 Å of the chosen O, and were followed wherever they relaxed to. No dispersion correction was added, which would lower a molecule's energy in the film. Its turning and rattling are treated as harmonic vibrations, which is crude in a wide void. A formation energy counts from the free molecule at rest. A site that has no such form, as one that traps nothing, has no value. At 30 sites of ten such defects in three compositions, r²SCAN's search was repeated with up to twice the starts and other random shakes. Of their 55 forms, 51 kept their energy within 0.05 eV. The other four differed by 0.3 to 0.5 eV (20 to 35% of r²SCAN's mean gap), two each way, so a search can miss a lower form. In cells four times as large, relaxed again in r²SCAN at the lower cutoff and with no new search, 55 formation energies moved by 0.13 eV, and 39 levels by 0.12 (root mean squares; both about 9% of that gap). Those of charged added O, of two holes and of two trapped electrons moved by up to 0.5. At the same structures, 16 r²SCAN levels differed in VASP by 0.04 eV, and 47 formation energies by 0.08 (root mean squares; 3 and 6% of that gap). No energy or level of this defect in an amorphous film was compared with a measurement, so those and their trends with composition are unchecked. In crystals, the enthalpies of making Zn(OH)₂, GaOOH and In(OH)₃ from their metals' oxides and water vapour were compared with measured ones, at 298 K and with r²SCAN's harmonic modes. HSE06's were 20% off (0.14 eV for each H₂O; a root mean square), within our bar of 0.2 eV, DD-PBE0's 19%, HISS's 18% and r²SCAN's 6%. HSE06's changes between metals were off by 97% of the measured changes (0.2 eV), which misses our bar of 50%, mostly as it binds GaOOH's water too weakly. The other hybrids' were about as far off, and r²SCAN's by 25%."], "members": [{"member": "cell 1, site 89", "r²SCAN": -0.93, "HSE06": -0.73, "DD-PBE0": -0.75, "HISS": -0.79, "HSE06, relaxed": -0.73}, {"member": "cell 2, site 118", "r²SCAN": -1.34, "HSE06": -1.17, "DD-PBE0": -1.19, "HISS": -1.22, "HSE06, relaxed": -1.17}, {"member": "cell 3, site 98", "r²SCAN": -1.22, "HSE06": -1.14, "DD-PBE0": -1.16, "HISS": -1.22, "HSE06, relaxed": -1.14}, {"member": "cell 4, site 77", "r²SCAN": -1.46, "HSE06": -1.29, "DD-PBE0": -1.31, "HISS": -1.36, "HSE06, relaxed": -1.28}, {"member": "cell 5, site 95", "r²SCAN": -1.13, "HSE06": -0.98, "DD-PBE0": -0.96, "HISS": -0.98, "HSE06, relaxed": -1.0}, {"member": "cell 6, site 136", "r²SCAN": -1.18, "HSE06": -1.02, "DD-PBE0": -1.02, "HISS": -1.05, "HSE06, relaxed": -1.02}, {"member": "cell 7, site 146", "r²SCAN": -0.96, "HSE06": -0.64, "DD-PBE0": -0.65, "HISS": -0.66, "HSE06, relaxed": -0.65}, {"member": "cell 8, site 75", "r²SCAN": -1.12, "HSE06": -1.0, "DD-PBE0": -1.01, "HISS": -1.02, "HSE06, relaxed": -1.01}], "agreement": {"margin": 0.05, "all methods": {"on_each_member's_sign": {"agree": 8, "disagree": 0}, "on_each_pair's_order": {"agree": 22, "disagree": 0, "too_close_to_tell": 6}}, "HSE06 against r²SCAN": {"on_each_member's_sign": {"agree": 8, "disagree": 0}, "on_each_pair's_order": {"agree": 22, "disagree": 0, "too_close_to_tell": 6}, "mean_difference": 0.171, "mean_absolute_difference_as_percent_of_the_mean_size": 14.7, "mean_absolute_difference_in_changes_between_members_as_percent_of_their_mean_size": 36.1}, "DD-PBE0 against r²SCAN": {"on_each_member's_sign": {"agree": 8, "disagree": 0}, "on_each_pair's_order": {"agree": 22, "disagree": 0, "too_close_to_tell": 6}, "mean_difference": 0.161, "mean_absolute_difference_as_percent_of_the_mean_size": 13.8, "mean_absolute_difference_in_changes_between_members_as_percent_of_their_mean_size": 36.4}, "HISS against r²SCAN": {"on_each_member's_sign": {"agree": 8, "disagree": 0}, "on_each_pair's_order": {"agree": 22, "disagree": 0, "too_close_to_tell": 6}, "mean_difference": 0.13, "mean_absolute_difference_as_percent_of_the_mean_size": 11.1, "mean_absolute_difference_in_changes_between_members_as_percent_of_their_mean_size": 41.6}, "HSE06, relaxed against r²SCAN": {"on_each_member's_sign": {"agree": 8, "disagree": 0}, "on_each_pair's_order": {"agree": 22, "disagree": 0, "too_close_to_tell": 6}, "mean_difference": 0.168, "mean_absolute_difference_as_percent_of_the_mean_size": 14.3, "mean_absolute_difference_in_changes_between_members_as_percent_of_their_mean_size": 37.2}}}, {"quantity": "the energy of the lowest two hydroxyls over the lowest whole molecule's, in eV", "methods_and_checks": ["Plane-wave PAW DFT in our DFT code, in periodic amorphous cells of about 72 metal atoms that a learned potential quenched and r²SCAN relaxed. r²SCAN found the structures, and the hybrids are single points there. DD-PBE0 has 1/ε∞ of exact exchange, and HISS is a double range-separated hybrid. Each site is an O that was chosen beside its cell's widest void. \"HSE06, relaxed\" is no single point, but has each structure converged again in HSE06. At each charge DFT relaxed starting structures about the site. Where a first round of those gave a form of the wanted sort, with an even number of electrons, a learned potential proposed more. The lowest form of that sort was taken, which needn't be the lowest in the cell. Where hops were searched, it then settled, step by step, into any lower minimum that it reaches with its charge kept, either over less than 0.2 eV or, if that minimum is no hop away, by a way no higher than its lowest hop. The film wasn't annealed about it. Only the neutral molecule was searched, whole or split into two hydroxyls. For those, each H in turn was also tried on every O within 6 Å of the chosen one, so they needn't be neighbours. The first starts lay within about 3.5 Å of the chosen O, and were followed wherever they relaxed to. No dispersion correction was added, which would lower a molecule's energy in the film. Its turning and rattling are treated as harmonic vibrations, which is crude in a wide void. A formation energy counts from the free molecule at rest. A site that has no such form, as one that traps nothing, has no value. At 30 sites of ten such defects in three compositions, r²SCAN's search was repeated with up to twice the starts and other random shakes. Of their 55 forms, 51 kept their energy within 0.05 eV. The other four differed by 0.3 to 0.5 eV (20 to 35% of r²SCAN's mean gap), two each way, so a search can miss a lower form. In cells four times as large, relaxed again in r²SCAN at the lower cutoff and with no new search, 55 formation energies moved by 0.13 eV, and 39 levels by 0.12 (root mean squares; both about 9% of that gap). Those of charged added O, of two holes and of two trapped electrons moved by up to 0.5. At the same structures, 16 r²SCAN levels differed in VASP by 0.04 eV, and 47 formation energies by 0.08 (root mean squares; 3 and 6% of that gap). No energy or level of this defect in an amorphous film was compared with a measurement, so those and their trends with composition are unchecked. In crystals, the enthalpies of making Zn(OH)₂, GaOOH and In(OH)₃ from their metals' oxides and water vapour were compared with measured ones, at 298 K and with r²SCAN's harmonic modes. HSE06's were 20% off (0.14 eV for each H₂O; a root mean square), within our bar of 0.2 eV, DD-PBE0's 19%, HISS's 18% and r²SCAN's 6%. HSE06's changes between metals were off by 97% of the measured changes (0.2 eV), which misses our bar of 50%, mostly as it binds GaOOH's water too weakly. The other hybrids' were about as far off, and r²SCAN's by 25%."], "members": [{"member": "cell 1, site 89", "r²SCAN": -0.2, "HSE06": -0.16, "DD-PBE0": -0.14, "HISS": -0.11, "HSE06, relaxed": -0.17}, {"member": "cell 2, site 118", "r²SCAN": -0.28, "HSE06": -0.26, "DD-PBE0": -0.25, "HISS": -0.24, "HSE06, relaxed": -0.26}, {"member": "cell 3, site 98", "r²SCAN": -0.39, "HSE06": -0.5, "DD-PBE0": -0.55, "HISS": -0.63, "HSE06, relaxed": -0.51}, {"member": "cell 4, site 77", "r²SCAN": -0.92, "HSE06": -1.04, "DD-PBE0": -1.12, "HISS": -1.2, "HSE06, relaxed": -1.06}, {"member": "cell 5, site 95", "r²SCAN": -0.55, "HSE06": -0.47, "DD-PBE0": -0.53, "HISS": -0.56, "HSE06, relaxed": -0.48}, {"member": "cell 6, site 136", "r²SCAN": -0.37, "HSE06": -0.36, "DD-PBE0": -0.4, "HISS": -0.43, "HSE06, relaxed": -0.37}, {"member": "cell 7, site 146", "r²SCAN": -0.52, "HSE06": -0.62, "DD-PBE0": -0.58, "HISS": -0.57, "HSE06, relaxed": -0.63}, {"member": "cell 8, site 75", "r²SCAN": -0.36, "HSE06": -0.3, "DD-PBE0": -0.34, "HISS": -0.41, "HSE06, relaxed": -0.29}], "agreement": {"margin": 0.05, "all methods": {"on_each_member's_sign": {"agree": 8, "disagree": 0}, "on_each_pair's_order": {"agree": 21, "disagree": 2, "too_close_to_tell": 5}}, "HSE06 against r²SCAN": {"on_each_member's_sign": {"agree": 8, "disagree": 0}, "on_each_pair's_order": {"agree": 22, "disagree": 0, "too_close_to_tell": 6}, "mean_difference": -0.015, "mean_absolute_difference_as_percent_of_the_mean_size": 15.0, "mean_absolute_difference_in_changes_between_members_as_percent_of_their_mean_size": 38.9}, "DD-PBE0 against r²SCAN": {"on_each_member's_sign": {"agree": 8, "disagree": 0}, "on_each_pair's_order": {"agree": 22, "disagree": 0, "too_close_to_tell": 6}, "mean_difference": -0.04, "mean_absolute_difference_as_percent_of_the_mean_size": 16.2, "mean_absolute_difference_in_changes_between_members_as_percent_of_their_mean_size": 44.4}, "HISS against r²SCAN": {"on_each_member's_sign": {"agree": 8, "disagree": 0}, "on_each_pair's_order": {"agree": 22, "disagree": 2, "too_close_to_tell": 4}, "mean_difference": -0.07, "mean_absolute_difference_as_percent_of_the_mean_size": 22.8, "mean_absolute_difference_in_changes_between_members_as_percent_of_their_mean_size": 60.1}, "HSE06, relaxed against r²SCAN": {"on_each_member's_sign": {"agree": 8, "disagree": 0}, "on_each_pair's_order": {"agree": 22, "disagree": 0, "too_close_to_tell": 6}, "mean_difference": -0.0225, "mean_absolute_difference_as_percent_of_the_mean_size": 15.6, "mean_absolute_difference_in_changes_between_members_as_percent_of_their_mean_size": 41.5}}}]}